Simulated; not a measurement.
{"formula": "KV2O4(IO3)3", "space_group": "Ima2", "property": "an insulator's band gap by Slater's half-occupation idea, a semilocal stand-in for GW", "method": {"name": "the DFT-1/2 method, starting from the crystal as relaxed in r²SCAN", "program": "VASP 6.6.1; Quantum ESPRESSO 7.5 for the free atoms' tabulated potentials", "run_in": "PBEsol-1/2", "in_general": "Ferreira, Marques and Teles's method (2008) adds to PBEsol the change in an atom's potential on losing half an electron, cut off to give the widest gap. It is self-consistent, without spin–orbit coupling. Against Tran and Blaha's measured gaps (2017), ours average 0.3 eV too wide for 32 semiconductors (at worst 1.0), and too narrow for five wide-gap oxides (0.5), seven wide-gap halides (1.0), and copper(I) oxide and halides (0.9). Quantum ESPRESSO's atomic code gives that change in the potential, and VASP the levels. Our own scripts trim the change, add it to the PAW data, choose the shells and radii, and find the band edges.", "caveats": ["Its base functional and its rule for d shells were kept here partly because the alternatives overshot measured gaps further, and this crystal may have been among those compared."]}, "values": {"band_gap_in_PBEsol-1/2_in_eV": 2.18, "excess_of_the_least_direct_gap_over_the_band_gap_in_PBEsol-1/2_in_eV": 0}, "structure": {"cell": {"a": 13.806, "b": 10.267, "c": 8.093}, "sites": [["K", "4b", 0.25, 0.1064, 0.0047], ["V", "8c", 0.129, 0.017, 0.4594], ["I", "4b", 0.25, 0.7199, 0.2141], ["I", "8c", 0.0113, 0.2457, 0.2268], ["O", "4a", 0, 0, 0.5043], ["O", "4b", 0.25, 0.5191, 0.8795], ["O", "4b", 0.25, 0.6525, 0.4179], ["O", "8c", 0.0408, 0.1581, 0.9037], ["O", "8c", 0.1005, 0.11, 0.2551], ["O", "8c", 0.0973, 0.6597, 0.7982], ["O", "8c", 0.1496, 0.6175, 0.1309], ["O", "8c", 0.1531, 0.141, 0.5743]], "relaxed_in": "r²SCAN", "starting_structure": "a measured one from the Crystallography Open Database"}, "notes_on_the_results": {"notes": ["Band gap in PBEsol-1/2, by VASP, on the structure that r²SCAN gave: 2.18 eV, direct, at the zone-boundary point k = (1, 0, 0). Here k is in the reciprocal axes of the conventional cell.", "In plain PBEsol, the valence top's projection on the atoms' orbitals is 81% O p. Half an electron was taken from O 2p.", "The radius was scanned on a coarser k-mesh, where plain PBEsol gives a gap of 1.64 eV. With O 2p's potential cut off at 1.24, 1.45 and 1.70 Å, the gap is 2.14, 2.17 and 1.85 eV, so 1.36 Å was taken, at the peak of a curve through those.", "With the correction, the projection is 76% O p at the valence top, and 86% V d at the conduction bottom.", "Band gap in r²SCAN itself, by our DFT code in the ground state: 1.85 eV, direct, at the zone-boundary point k = (1, 0, 0)."]}, "run_times": {"this_calculation": ["VASP, PBEsol-1/2 ground state and band-edge search, with the coarser runs that choose the correction (38 atoms, 3×3×3 k-mesh): 40 min on 16 vCPUs (AMD EPYC)."]}}